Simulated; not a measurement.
{"material": "amorphous Co₅₂Fe₃₃B₁₅", "nominal_atomic_percent": {"B": 15.0, "Co": 52.0, "Fe": 33.0}, "how_its_cells_were_made": "The learned potential PET-OMat-S 1.0 cooled 4 melts of about 100 atoms (starting temperature 2500 to 2700 K) at 70 to 74 K/ps, with its pressure corrected to DFT's, to 45% of their starting temperature, and then to 300 K in a few ps. VASP, in r²SCAN at one k-point, with collinear spin from a ferromagnetic start, then relaxed each glass's atoms and volume at 0 K. So fast a quench leaves more disorder than a real glass has, and the composition may really crystallise or unmix.", "cell": "Number 3 of 4. One cell's values scatter about the glass's.", "atoms_in_the_cell": {"B": 15, "Co": 51, "Fe": 32}, "structure": {"method": "A learned potential's quench, relaxed in r²SCAN by VASP.", "cubic_cell_side_angstrom": 10.083, "positions_angstrom": {"B": [[3.96, 1.66, 4.66], [9.89, 5.11, 8.34], [4.4, 6.21, 8.59], [2.82, 6.99, 0.85], [1.24, 0.17, 4.26], [9.84, 1.78, 9.29], [6.8, 2.57, 1.01], [4.95, 0.15, 1.61], [8.14, 4.68, 3.53], [9.03, 0.95, 2.12], [9.66, 8.53, 6.77], [5.49, 6.83, 4.03], [7.9, 1.77, 4.91], [5.8, 6.28, 2.36], [7.31, 3.6, 9.77]], "Co": [[6.7, 9.57, 7.63], [0.8, 2.36, 2.47], [4.54, 4.73, 1.9], [5.19, 3.19, 10.0], [7.38, 8.96, 9.91], [9.48, 3.25, 4.31], [3.73, 1.05, 0.3], [1.38, 7.55, 2.12], [8.75, 5.17, 10.01], [1.25, 4.47, 4.04], [1.35, 1.38, 0.29], [9.48, 0.84, 4.04], [8.27, 9.82, 5.85], [9.34, 0.08, 0.28], [0.68, 9.86, 2.3], [3.78, 6.95, 2.76], [1.96, 8.28, 6.59], [4.92, 1.4, 8.19], [4.91, 6.94, 0.49], [9.58, 6.43, 2.64], [7.07, 1.7, 6.79], [9.36, 2.0, 6.27], [8.07, 5.4, 7.3], [9.64, 4.29, 2.09], [3.55, 8.87, 1.49], [2.95, 2.75, 8.98], [0.37, 6.58, 6.93], [3.91, 5.42, 4.51], [3.25, 2.09, 6.68], [9.59, 7.86, 0.61], [4.25, 4.32, 7.87], [6.1, 4.73, 3.86], [4.3, 8.95, 7.25], [0.61, 8.67, 8.49], [3.35, 6.42, 6.88], [2.53, 0.18, 8.28], [1.85, 4.94, 8.15], [1.04, 2.22, 7.79], [2.41, 8.76, 3.74], [0.16, 4.15, 6.46], [8.07, 7.45, 6.15], [1.68, 9.16, 0.31], [2.9, 3.07, 1.26], [7.56, 3.8, 5.55], [8.55, 8.87, 2.41], [8.81, 2.51, 0.72], [0.66, 0.13, 6.28], [5.96, 2.14, 4.3], [6.19, 8.45, 5.33], [5.26, 0.55, 5.93], [3.08, 7.74, 9.02]], "Fe": [[9.27, 5.73, 5.0], [0.8, 3.77, 10.03], [3.36, 3.37, 3.6], [7.42, 6.93, 0.97], [7.08, 4.58, 1.66], [2.5, 4.29, 6.02], [2.0, 5.23, 2.01], [9.95, 8.37, 4.53], [4.01, 7.82, 5.13], [5.94, 7.41, 7.99], [7.76, 2.54, 2.92], [1.0, 6.4, 9.8], [4.74, 9.96, 3.67], [6.21, 5.42, 9.32], [5.94, 5.85, 6.06], [7.17, 0.04, 3.84], [6.45, 3.6, 7.81], [7.06, 1.4, 9.25], [5.12, 2.18, 2.16], [3.33, 5.08, 9.99], [4.96, 3.44, 5.82], [8.79, 3.19, 8.3], [2.94, 0.08, 5.54], [5.04, 9.34, 9.59], [1.55, 2.14, 4.98], [2.8, 0.99, 2.77], [9.04, 0.31, 8.03], [5.95, 8.42, 2.27], [6.97, 0.56, 1.48], [7.54, 6.94, 3.67], [8.62, 7.4, 8.53], [1.74, 6.63, 4.64]]}}, "density": {"method": "The volume that VASP's r²SCAN gave after the learned potential's quench.", "known_error": "Against 31 measured amorphous metals it was 3% high on average, and its root-mean-square error in a change was 9%.", "g_per_cm3": 8.03}}